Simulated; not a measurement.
{"formula": "Ca2Ge7O16", "space_group": "P-4b2", "property": "point defect", "of": {"defect": "interstitial H"}, "method": {"name": "r²SCAN supercell at one k-point, searched from several starting structures in PBEsol, corrected for its size, and set against HSE06's band edges, with the energies of the states that are stable or nearly so from a larger supercell of 200 atoms", "program": "VASP 6.6.1, with our DFT code for the band edges and the permittivity, and pydefect 0.10.1 for the correction", "known_error": "This sort of defect wasn't checked systematically, but donors' levels deeper than 0.1 eV were 0.4 eV from measured ones on average, and anion vacancies' 0.6 eV; formation energies were 0.5 eV off for Schottky and Frenkel pairs, nearly all in halides, and a like calculation of neutral oxygen vacancies was 0.8 eV off; those tests had no larger supercell."}, "notes": ["Charges from +1 to −1 were calculated, in a supercell of 100 atoms whose images lie 9.3 Å apart. There, at one mean-value k-point, away from Γ, VASP relaxed 29 defect structures with PBEsol, and then, with r²SCAN, the best at each charge that the defect held. A relaxation stops, often at its first step in the second functional, once it is predicted to gain under 4 meV more in the first or 8 meV in the second, and that gain is counted. One that runs out of steps may have up to 50 meV left. The size correction (after Kumagai and Oba) uses a static permittivity of 9.4 to 9.6 by axis.", "Only its likeliest places were calculated, so a lower one may have been missed. Only the nearest neighbours are listed, so longer bonds may be left out. HSE06 often makes so wide a gap too narrow, by a few tenths of an eV or, in the widest, by over 2 eV, so levels may lie further from one edge or both than is given, and one just inside the true gap may be missed. The edges' error also passes into the formation energies of charged states, and of those with a shallow or localised carrier.", "The remaining notes are on the crystal's structure and ground state.", "The gap in r²SCAN is typically 20 to 30% too narrow, by our tests."], "caution": "Some of these results are doubtful; see the notes after them.", "values": {"host_band_gap_eV": 5.05, "stable_charges": null, "transition_levels": [{"charges": "+1/0", "above_valence_band_eV": null, "below_conduction_band_eV": null}, {"charges": "0/-1", "above_valence_band_eV": null, "below_conduction_band_eV": null}], "formation_energy_with_fermi_level_at_valence_band_top_eV": {"+1": -2.36, "0": null, "-1": 6.1}, "formation_energy_with_fermi_level_in_mid_gap_eV": 0.17, "growth_for_these_energies": {"favours_the_defect": "most", "chemical_potentials_from_elements_at_0_K_eV": {"H": -0.71}, "in_equilibrium_with": ["H₂ gas at 1000 K and 1 bar"]}, "unpaired_electrons": {"+1": 0, "0": 1, "-1": 0}}, "structure": {"cell": {"a": 11.372, "c": 4.651}, "sites": [["Ca", "4g", 0.1648, 0.6648, 0], ["Ge", "2d", 0, 0.5, 0.5], ["Ge", "4g", 0.3664, 0.8664, 0], ["Ge", "8i", 0.0666, 0.1875, 0.4904], ["O", "8i", 0.001, 0.3833, 0.2519], ["O", "8i", 0.0279, 0.2806, 0.7759], ["O", "8i", 0.0678, 0.8598, 0.3387], ["O", "8i", 0.1698, 0.2343, 0.2311]], "relaxed_in": "r²SCAN", "starting_structure": "a measured one from the Crystallography Open Database"}, "ground_state": {"method": "r²SCAN", "program": "our DFT code", "energy_above_hull_meV_per_atom": 2, "magnetic_order": "none"}, "notes_on_the_results": {"notes": ["Aligned by the mean electrostatic potential, HSE06's valence-band top lies 0.85 eV below r²SCAN's, and its conduction-band bottom 0.35 eV above r²SCAN's, whose gap is 3.86 eV with the supercell's settings. Unless it is said below, a deep level stays put while those edges move, so its depth changes by that edge's shift.", "With r²SCAN, VASP also relaxed the states that are stable or nearly so in a larger supercell, of 200 atoms whose images lie 14.7 Å apart, and corrected them likewise. That changed their energies by −0.02 eV at +1, +0.02 eV at 0 with the electron trapped and 0.00 eV at −1. The results include those changes, while the structures, the relaxation that follows a capture and any other state's energy are the first cell's. Counting from the valence-band top, the first cell alone gave (+1/0) at 4.18 eV; (0/−1) at 4.25 eV. Not all of that is settled.", "At a charge of +1, it has 1 O at 1.00 Å. At a charge of −1, it has 1 Ge at 1.56 Å. At a charge of 0 the defect has the localised electron. 38% of its orbital is on one Ge, with 49% in all on four O nearby. The Ge's 4 bonds to O, of 1.74 to 1.86 Å, lengthen by between 0.07 and 0.40 Å. The Ge moves 0.19 Å relative to those neighbours. Another bond of 2.06 Å, between one Ge and one O, shortens by 0.17 Å.", "The following capture's numbers are only for information, and aren't settled, since the energy of one of its two charges isn't. At a charge of 0 the defect can capture a hole from the valence-band top, which frees 4.22 eV. The atoms then move, by 4.8 amu^½ Å in mass-weighted distance, and give 2.07 eV to phonons, so the emission peaks at 2.15 eV. Of that relaxation, 0.35 eV is the correction for the cell's size, mostly for the ions' polarisation beyond it. The motion and its forces are only those within the cell. By the forces that set off that motion, the phonons' mean energy is 57 meV, and so the Huang–Rhys factor is 36. That makes the band 0.81 eV wide at half its height in the cold, and 0.90 eV at 300 K. The two states' parabolas cross 0.56 eV up, which is the classical barrier to capture without light. Any error in HSE06's gap passes into these energies.", "At a charge of 0 the electron is loosely trapped. In our tests such ones came out up to 1.1 eV deeper than in HSE06, so that charge's energy and levels aren't settled.", "These numbers aren't settled, and are only for information. The charges that came out stable are +1, 0 and −1. With the Fermi level at the valence-band top, the formation energy came out at 1.86 eV at a charge of 0. A localised carrier's energy is from an orbital of the distorted cell without it, and moves with its band edge from r²SCAN to HSE06. Counted from the valence-band top, the runs put the level (+1/0) at 4.22 eV and the level (0/−1) at 4.23 eV.", "H₂ is taken as no richer than at 1000 K and 1 bar, and all else is at 0 K. Steam and hydrogen's other gaseous compounds are counted only as solids at 0 K, so in a crystal that hydrogen reduces easily the true formation energy is higher. With the Fermi level less than 2.36 eV above the valence-band top its energy is below zero, so it would form until it had pushed the Fermi level back."]}, "run_times": {"this_property": ["Our DFT code, r²SCAN single point (50 atoms, 16 k-points): 20 s on 4 vCPUs (AMD EPYC).", "Our DFT code, HSE06 single point with band energies (50 atoms, 8 k-points, bands at 3 k-points): 2.9 min on 16 vCPUs (AMD EPYC).", "Our DFT code, r²SCAN single point with band energies (50 atoms, 32 k-points, bands at 4 k-points): 15 s on 16 vCPUs (AMD EPYC).", "Our DFT code, r²SCAN DFPT Γ-point phonons, permittivity and Born charges with their ground state (50 atoms, 16 k-points, further k-points of its own for the field's response): 3.5 min on 16 vCPUs (AMD EPYC).", "pydefect, finite-size charge corrections, 38 runs: 2 to 8 s each on 4 vCPUs (AMD EPYC), summing to 2.1 min.", "Its runs, timed or not, include those on the perfect crystal, and any on an element, but not those behind its hull of competing phases."]}}